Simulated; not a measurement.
{"series": "Ir adatoms at steps of Rh", "what_changes": "the step", "about": "These values are gathered from the members' own records, and the series may have further members that aren't given here. A pair of members is compared in the methods that have both. The methods disagree on it if two put it in opposite orders, each by more than any stated margin, and it's otherwise too close to tell if one is within that margin. Signs are counted likewise. A percentage is null where the mean size is within the margin. Agreement between methods doesn't show that they're right.", "quantities": [{"quantity": "barrier for hopping along the step's foot, in eV", "methods_and_checks": ["Plane-wave PAW in the DFT code. Sites and paths were searched on a learned potential that was corrected to each member's first method, and were converged in every semilocal one, while any hybrid's values are single points. The steps lie only four to six rows apart, and wider terraces weren't tried. That, the slab's thinness and its k-mesh can each move a small value by a large part of itself. A barrier for hopping is the highest saddle on the lowest route that was found from the adatom's lowest site to a copy of it, less that site's energy. Against 5 measured barriers along steps, r²SCAN+rVV10's median error is 35% (0.27 eV), and against 10 measured Ehrlich–Schwoebel barriers it is 0.15 eV (120% of their mean size), with 0.68 eV the worst. PBEsol's are 39% and 136%, and RPBE's 30% and 98%. Always guessing the median measured value would err by 18% and 0.05 eV (44%), so both miss our marks. It was noticed afterwards that one measured descent probably counts from a trap at the step's brink. Counted so, r²SCAN+rVV10's median error falls to 0.10 eV (85%), which still misses. Real steps have kinks, at which descent can be easier."], "members": [{"member": "a B step (with a triangular microfacet) of Rh(111)", "note": "Its own record lists a doubt, and the adatom is only metastable on the surface.", "PBEsol": 0.857, "r²SCAN+rVV10": 0.83, "RPBE": 0.736}, {"member": "a close-packed step of Rh(100)", "note": "Its own record lists a doubt.", "PBEsol": 0.95, "r²SCAN+rVV10": 0.918, "RPBE": 0.84}, {"member": "an A step (with a square microfacet) of Rh(111)", "note": "Its own record lists a doubt, and the adatom is only metastable on the surface.", "PBEsol": 0.953, "r²SCAN+rVV10": 0.901, "RPBE": 0.848}], "agreement": {"margin": 0.02, "all methods": {"on_each_member's_sign": {"agree": 3, "disagree": 0}, "on_each_pair's_order": {"agree": 2, "disagree": 0, "too_close_to_tell": 1}}, "r²SCAN+rVV10 against PBEsol": {"on_each_member's_sign": {"agree": 3, "disagree": 0}, "on_each_pair's_order": {"agree": 2, "disagree": 0, "too_close_to_tell": 1}, "mean_difference": -0.037, "mean_absolute_difference_as_percent_of_the_mean_size": 4.0, "mean_absolute_difference_in_changes_between_members_as_percent_of_their_mean_size": 26.0}, "RPBE against PBEsol": {"on_each_member's_sign": {"agree": 3, "disagree": 0}, "on_each_pair's_order": {"agree": 2, "disagree": 0, "too_close_to_tell": 1}, "mean_difference": -0.112, "mean_absolute_difference_as_percent_of_the_mean_size": 12.2, "mean_absolute_difference_in_changes_between_members_as_percent_of_their_mean_size": 16.7}}}, {"quantity": "Ehrlich–Schwoebel barrier, by a hop, in eV", "methods_and_checks": ["Plane-wave PAW in the DFT code. Sites and paths were searched on a learned potential that was corrected to each member's first method, and were converged in every semilocal one, while any hybrid's values are single points. The steps lie only four to six rows apart, and wider terraces weren't tried. That, the slab's thinness and its k-mesh can each move a small value by a large part of itself. An Ehrlich–Schwoebel barrier is the descent's saddle less that of the terrace's hop. Against 5 measured barriers along steps, r²SCAN+rVV10's median error is 35% (0.27 eV), and against 10 measured Ehrlich–Schwoebel barriers it is 0.15 eV (120% of their mean size), with 0.68 eV the worst. PBEsol's are 39% and 136%, and RPBE's 30% and 98%. Always guessing the median measured value would err by 18% and 0.05 eV (44%), so both miss our marks. It was noticed afterwards that one measured descent probably counts from a trap at the step's brink. Counted so, r²SCAN+rVV10's median error falls to 0.10 eV (85%), which still misses. Real steps have kinks, at which descent can be easier."], "members": [{"member": "a B step (with a triangular microfacet) of Rh(111)", "note": "Its own record lists a doubt, and the adatom is only metastable on the surface.", "PBEsol": 0.308, "r²SCAN+rVV10": 0.396, "RPBE": 0.233}, {"member": "a close-packed step of Rh(100)", "note": "Its own record lists a doubt.", "PBEsol": 0.434, "r²SCAN+rVV10": 0.463, "RPBE": 0.303}, {"member": "an A step (with a square microfacet) of Rh(111)", "note": "Its own record lists a doubt, and the adatom is only metastable on the surface.", "PBEsol": 0.422, "r²SCAN+rVV10": 0.416, "RPBE": 0.303}], "agreement": {"margin": 0.02, "all methods": {"on_each_member's_sign": {"agree": 3, "disagree": 0}, "on_each_pair's_order": {"agree": 1, "disagree": 0, "too_close_to_tell": 2}}, "r²SCAN+rVV10 against PBEsol": {"on_each_member's_sign": {"agree": 3, "disagree": 0}, "on_each_pair's_order": {"agree": 1, "disagree": 0, "too_close_to_tell": 2}, "mean_difference": 0.037, "mean_absolute_difference_as_percent_of_the_mean_size": 10.6, "mean_absolute_difference_in_changes_between_members_as_percent_of_their_mean_size": 74.6}, "RPBE against PBEsol": {"on_each_member's_sign": {"agree": 3, "disagree": 0}, "on_each_pair's_order": {"agree": 2, "disagree": 0, "too_close_to_tell": 1}, "mean_difference": -0.108, "mean_absolute_difference_as_percent_of_the_mean_size": 27.9, "mean_absolute_difference_in_changes_between_members_as_percent_of_their_mean_size": 44.4}}}, {"quantity": "Ehrlich–Schwoebel barrier, by exchange, in eV", "methods_and_checks": ["Plane-wave PAW in the DFT code. Sites and paths were searched on a learned potential that was corrected to each member's first method, and were converged in every semilocal one, while any hybrid's values are single points. The steps lie only four to six rows apart, and wider terraces weren't tried. That, the slab's thinness and its k-mesh can each move a small value by a large part of itself. An Ehrlich–Schwoebel barrier is the descent's saddle less that of the terrace's hop. Against 5 measured barriers along steps, r²SCAN+rVV10's median error is 35% (0.27 eV), and against 10 measured Ehrlich–Schwoebel barriers it is 0.15 eV (120% of their mean size), with 0.68 eV the worst. PBEsol's are 39% and 136%, and RPBE's 30% and 98%. Always guessing the median measured value would err by 18% and 0.05 eV (44%), so both miss our marks. It was noticed afterwards that one measured descent probably counts from a trap at the step's brink. Counted so, r²SCAN+rVV10's median error falls to 0.10 eV (85%), which still misses. Real steps have kinks, at which descent can be easier."], "members": [{"member": "a B step (with a triangular microfacet) of Rh(111)", "note": "Its own record lists a doubt, and the adatom is only metastable on the surface.", "PBEsol": -0.168, "r²SCAN+rVV10": -0.107, "RPBE": -0.114}, {"member": "a close-packed step of Rh(100)", "note": "Its own record lists a doubt.", "PBEsol": -0.231, "r²SCAN+rVV10": -0.204, "RPBE": -0.21}, {"member": "an A step (with a square microfacet) of Rh(111)", "note": "Its own record lists a doubt, and the adatom is only metastable on the surface.", "PBEsol": -0.148, "r²SCAN+rVV10": -0.095, "RPBE": -0.122}], "agreement": {"margin": 0.02, "all methods": {"on_each_member's_sign": {"agree": 3, "disagree": 0}, "on_each_pair's_order": {"agree": 2, "disagree": 0, "too_close_to_tell": 1}}, "r²SCAN+rVV10 against PBEsol": {"on_each_member's_sign": {"agree": 3, "disagree": 0}, "on_each_pair's_order": {"agree": 2, "disagree": 0, "too_close_to_tell": 1}, "mean_difference": 0.047, "mean_absolute_difference_as_percent_of_the_mean_size": 25.8, "mean_absolute_difference_in_changes_between_members_as_percent_of_their_mean_size": 41.0}, "RPBE against PBEsol": {"on_each_member's_sign": {"agree": 3, "disagree": 0}, "on_each_pair's_order": {"agree": 2, "disagree": 0, "too_close_to_tell": 1}, "mean_difference": 0.0337, "mean_absolute_difference_as_percent_of_the_mean_size": 18.5, "mean_absolute_difference_in_changes_between_members_as_percent_of_their_mean_size": 39.8}}}, {"quantity": "energy at the step's foot, from the terrace, in eV", "methods_and_checks": ["Plane-wave PAW in the DFT code. Sites and paths were searched on a learned potential that was corrected to each member's first method, and were converged in every semilocal one, while any hybrid's values are single points. The steps lie only four to six rows apart, and wider terraces weren't tried. That, the slab's thinness and its k-mesh can each move a small value by a large part of itself. It is negative where the step's foot binds the adatom more strongly than the terrace does. It wasn't checked against measurements."], "members": [{"member": "a B step (with a triangular microfacet) of Rh(111)", "note": "Its own record lists a doubt, and the adatom is only metastable on the surface.", "PBEsol": -1.331, "r²SCAN+rVV10": -1.181, "RPBE": -1.007}, {"member": "a close-packed step of Rh(100)", "note": "Its own record lists a doubt.", "PBEsol": -0.534, "r²SCAN+rVV10": -0.423, "RPBE": -0.368}, {"member": "an A step (with a square microfacet) of Rh(111)", "note": "Its own record lists a doubt, and the adatom is only metastable on the surface.", "PBEsol": -1.54, "r²SCAN+rVV10": -1.425, "RPBE": -1.224}], "agreement": {"margin": 0.02, "all methods": {"on_each_member's_sign": {"agree": 3, "disagree": 0}, "on_each_pair's_order": {"agree": 3, "disagree": 0}}, "r²SCAN+rVV10 against PBEsol": {"on_each_member's_sign": {"agree": 3, "disagree": 0}, "on_each_pair's_order": {"agree": 3, "disagree": 0}, "mean_difference": 0.125, "mean_absolute_difference_as_percent_of_the_mean_size": 11.0, "mean_absolute_difference_in_changes_between_members_as_percent_of_their_mean_size": 3.9}, "RPBE against PBEsol": {"on_each_member's_sign": {"agree": 3, "disagree": 0}, "on_each_pair's_order": {"agree": 3, "disagree": 0}, "mean_difference": 0.269, "mean_absolute_difference_as_percent_of_the_mean_size": 23.7, "mean_absolute_difference_in_changes_between_members_as_percent_of_their_mean_size": 15.7}}}, {"quantity": "adsorption energy at the step's foot, in eV", "methods_and_checks": ["Plane-wave PAW in the DFT code. Sites and paths were searched on a learned potential that was corrected to each member's first method, and were converged in every semilocal one, while any hybrid's values are single points. The steps lie only four to six rows apart, and wider terraces weren't tried. That, the slab's thinness and its k-mesh can each move a small value by a large part of itself. An adsorption energy is from the clean slab and the free atom, and is negative where the atom binds. Against 26 measured adsorption energies of metal atoms, nearly all on metals, r²SCAN+rVV10's median error is 26% (0.53 eV; always guessing the measured median gives 15%), and it binds too strongly in 21. That misses our mark of 10%."], "members": [{"member": "a B step (with a triangular microfacet) of Rh(111)", "note": "Its own record lists a doubt, and the adatom is only metastable on the surface.", "PBEsol": -7.172, "r²SCAN+rVV10": -6.387, "RPBE": -5.444}, {"member": "a close-packed step of Rh(100)", "note": "Its own record lists a doubt.", "PBEsol": -7.499, "r²SCAN+rVV10": -6.701, "RPBE": -5.775}, {"member": "an A step (with a square microfacet) of Rh(111)", "note": "Its own record lists a doubt, and the adatom is only metastable on the surface.", "PBEsol": -7.468, "r²SCAN+rVV10": -6.659, "RPBE": -5.732}], "agreement": {"margin": 0.02, "all methods": {"on_each_member's_sign": {"agree": 3, "disagree": 0}, "on_each_pair's_order": {"agree": 3, "disagree": 0}}, "r²SCAN+rVV10 against PBEsol": {"on_each_member's_sign": {"agree": 3, "disagree": 0}, "on_each_pair's_order": {"agree": 3, "disagree": 0}, "mean_difference": 0.797, "mean_absolute_difference_as_percent_of_the_mean_size": 10.8, "mean_absolute_difference_in_changes_between_members_as_percent_of_their_mean_size": 7.3}, "RPBE against PBEsol": {"on_each_member's_sign": {"agree": 3, "disagree": 0}, "on_each_pair's_order": {"agree": 3, "disagree": 0}, "mean_difference": 1.73, "mean_absolute_difference_as_percent_of_the_mean_size": 23.4, "mean_absolute_difference_in_changes_between_members_as_percent_of_their_mean_size": 3.7}}}]}